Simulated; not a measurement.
{"formula": "RbBi2", "space_group": "Fd-3m", "property": "sound speeds, the Debye temperature, and rough estimates of the thermal conductivity", "method": {"name": "Christoffel's equation for sound, starting from the crystal as relaxed in r²SCAN+D3", "program": "dft", "run_in": "r²SCAN+D3", "by_quantity": ["Debye temperature, longitudinal speed of sound, transverse speed of sound: r²SCAN+D3, from the elastic constants"], "in_general": "The elastic constants, from strained cells in the ground state's own method, give the speeds and the Debye temperature. Cahill's model gives the conductivity of a glass, and Slack's formula a rough one for the crystal, with no scattering calculated and the anharmonicity guessed from Poisson's ratio. In our test on 51 measured crystals, with r²SCAN's elastic constants, Slack's was typically off by a factor of 2.6, either way. The ground state's own program gives the stresses. Our own scripts fit the elastic constants to them, and apply the published formulas."}, "structure": {"origin_choice": 2, "cell": {"a": 9.551}, "sites": [["Rb", "8a", 0.125, 0.125, 0.125], ["Bi", "16d", 0.5, 0.5, 0.5]], "relaxed_in": "r²SCAN+D3", "starting_structure": "a calculated one from the Materials Project"}, "values": {"longitudinal_sound_speed_of_a_polycrystal_in_km/s": 2.5, "shear_sound_speed_of_a_polycrystal_in_km/s": 1.19, "Debye_mean_of_the_sound_speeds_in_km/s": 1.34, "highest_sound_speed_in_any_direction_in_km/s": 2.52, "lowest_sound_speed_in_any_direction_in_km/s": 1.17, "acoustic_impedance_of_a_polycrystal_in_MRayl": 19.2, "Debye_temperature_from_the_elastic_constants_in_K": 120, "least_lattice_thermal_conductivity_at_300_K_by_Cahill's_model_in_W/(m_K)": 0.24, "lattice_thermal_conductivity_at_300_K_by_Slack's_formula_in_W/(m_K)": null}, "notes_on_the_results": {"notes": ["Sound, from the elastic constants by the DFT code's r²SCAN+D3: in a polycrystal 2.50 km/s lengthwise and 1.19 in shear, from a bulk modulus of 33.5 GPa, a shear modulus of 10.9 GPa and a density of 7.67 g/cm³. Its acoustic impedance is 19.2 MRayl.", "The three waves' speeds in km/s are 2.52, 1.17 and 1.17 along a. Over all directions they range from 1.17 to 2.52.", "Debye temperature: 120 K, from a mean speed of 1.34 km/s, which is over the single crystal's directions and weights the slowest waves most.", "Cahill's model gives 0.24 W/(m K) at 300 K for the conductivity that its lattice would have as a glass, which is roughly the least that it could have.", "In r²SCAN+D3 it is a metal, whose electrons carry and scatter heat, so Slack's estimate is left out."]}, "run_times": {"this_calculation": ["r²SCAN+D3 relaxation in a fixed cell for the elastic constants, 2 runs (6 atoms, 10×10×10 k-mesh, 3 steps): 24 to 28 s each on 16 vCPUs (AMD EPYC)."]}}